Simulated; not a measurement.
{"formula": "KScSn2Br8", "space_group": "P2/m", "property": "band gap", "method": {"name": "HSE06, without phonons or spin–orbit coupling, but for the values that name the coupling", "program": "dft", "known_error": "In our tests on 31 oxides and halides of Zn, Cd, Ga, In, Ge, Sn or Sb, HSE06's gap was nearly always narrower than the measured one, by 0.55 eV on average."}, "notes": ["HSE06's band edges were sought on its k-mesh, at points where the ground state's bands lie at or near their edges, and where its own levels pointed to a narrower gap. So a place that symmetry doesn't fix is usually taken from those bands, and is only rough.", "The change that spin–orbit coupling makes to the gap is from HSE06 made self-consistent with it.", "If this is a halide perovskite, its gap with the coupling is far too narrow: in our tests by 0.5 eV with germanium, and in static cubic cells by 1.1 to 2.1 with tin and 1.5 with lead.", "Coordinates of k are in the reciprocal axes of the conventional cell."], "structure": {"cell": {"a": 6.582, "b": 8.723, "c": 6.998, "beta": 91.5}, "sites": [["K", "1a", 0, 0, 0], ["Sc", "1b", 0, 0.5, 0], ["Sn", "2l", 0.5, 0.2546, 0.5], ["Br", "2m", 0.2635, 0, 0.628], ["Br", "2n", 0.2145, 0.5, 0.6818], ["Br", "4o", 0.2467, 0.2859, 0.144]], "relaxed_in": "r²SCAN+rVV10", "starting_structure": "a calculated one from the Alexandria database"}, "values": {"band_gap_eV": 2.96, "gap_type": "indirect", "valence_top_at": "zone-boundary point k = (0.5, 0, 0)", "conduction_bottom_at": "zone-boundary point k = (0.5, 0.5, −0.5)", "least_direct_gap_eV": 3.02, "least_direct_gap_at": "near k = (0.5, 0.25, 0)", "band_gap_with_spin_orbit_eV": 2.92, "least_direct_gap_with_spin_orbit_eV": 2.96}, "ground_state": {"method": "r²SCAN+rVV10", "program": "dft", "energy_above_hull_meV_per_atom": 71, "band_gap_eV": 2.27, "band_gap_with_spin_orbit_eV": 2.24, "magnetic_order": "none"}, "run_times": {"this_property": ["HSE06 single point with band energies, 2 runs (12 atoms): 14 s (12 k-points, bands at 3 k-points) and 30 s (36 k-points, bands at 8 k-points) on 16 vCPUs (Intel Xeon).", "HSE06+SOC single point with band energies (12 atoms, 12 k-points, bands at 3 k-points): 96 s on 16 vCPUs (Intel Xeon).", "Together these used 37 vCPU-minutes."]}}